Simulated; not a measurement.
{"material": "NbPt₂ on SiGe(001)", "family": "metallic compounds on silicon and germanium", "design": {"semiconductor": "SiGe", "face": "(001)", "contact": "NbPt2"}, "name": "NbPt₂ on SiGe(001)", "semiconductor": "SiGe", "semiconductor_face": "(001)", "contact": "NbPt2", "contact_structure": "relaxed from COD 1523673", "contact_space_group": "Immm", "spin": "none, so any magnetic order is left out", "terminating_element": null, "segregated_element": null, "method": "Periodic cells of alternating semiconductor and contact, each with two interfaces and its own orientation of the contact, which takes the strain. The learned potential PET-MAD chose each cell's endings and arrangement. Our DFT code then relaxed all but the semiconductor's middle in r²SCAN (PAW, 480 eV). A barrier joins r²SCAN's Fermi level to the bulk's HSE06 band edges through the electrostatic potential in that middle, with spin–orbit coupling in the valence edge. It and the interface energy are means of the cell's two interfaces. The interface energy is against the bulk semiconductor and the strained contact, whose strain energy is the learned potential's, at the chemical potentials given, which are in the middle of any range that is left free, and against the pure element for any added atoms. That with no reservoir has each cell at the potentials that favour it least, of those that the two crystals allow. A relaxation has settled once its forces are under 0.12 eV/Å and the next step promises under 0.03 eV, or once they are under 0.35 eV/Å and two steps have gained under 0.03 eV.", "check_against_measurements": {"summary": "This method failed its comparison with measurements on such contacts. Against published barriers of 12 compound contacts on Si and Ge, half of them sputtered nitrides and most with one reading, it was 0.30 eV off (root mean square). The difference between two contacts was 0.36 eV off, which is worse than the 0.26 eV of predicting none, and had the right sign in only 7 of 18 pairs that differ by 0.2 eV or more. Three of the nitrides, including the worst miss, had an amorphous layer at the interface, which the calculation lacks, but it fails without them too. SiGe and interface energies are unchecked. So these values are this method's, and aren't known to be a real contact's.", "properties": {}}, "notes": ["every interface is clean and at 0 K; the search lets the outer 3 to 4 Å of each crystal mix, which for a reactive metal can take up most or all of the contact, as that may be only 11 Å thick", "the search is short and can miss the lowest arrangement, and the barriers have no image lowering or band bending", "the k-mesh is shifted to leave out the zone's centre, so states at a band's very edge aren't sampled; a negative barrier means that the Fermi level lies in the band, and its size is rough", "VASP supplied the band edges' small steps from the k-mesh to the true extrema, and the spin–orbit shift", "SiGe is an ordered crystal, which stands for the alloy with equal parts"], "caution": "Some of these results are doubtful; see the notes after them.", "electron_barrier_eV": 0.72, "hole_barrier_eV": 0.32, "hse06_band_gap_eV": 1.03, "interface_energy_J_per_m2": 0.33, "interface_energy_with_no_reservoir_J_per_m2": 0.95, "values_are": "means over the cells", "cells_without_a_result": 0, "barrier_standard_error_eV": 0.08, "barrier_standard_error_is": "from these cells' scatter", "chemical_potentials_against_the_elements_eV": {"Si": 0.01, "Ge": 0.01, "Nb": -1.16, "Pt": -0.58}, "cells": [{"contact_face": "(001)", "contact_strains_percent": [4.8, -1.3], "area_angstrom2": 46.1, "formula": "Ge28Nb12Pt32Si31", "electron_barrier_eV": 0.89, "hole_barrier_eV": 0.14, "interface_energy_J_per_m2": 0.13, "rough_electron_barriers_at_the_semiconductors_upper_and_lower_faces_from_the_field_in_its_middle_eV": [0.83, 0.95], "k_mesh": [6, 4, 1], "largest_force_eV_per_angstrom": 0.113, "relaxation_settled": true, "thickest_mixed_layer_angstrom": 2.5, "contact_atoms": 44, "contact_atoms_over_3.6_angstrom_from_the_semiconductors": 22, "structure_from_the_learned_potential": {"lattice_angstrom": [[3.921, 3.921, 0.0], [-7.841, 3.921, 0.0], [-0.694, -0.017, 41.738]], "species": ["Nb", "Nb", "Nb", "Nb", "Pt", "Pt", "Pt", "Pt", "Si", "Si", "Pt", "Ge", "Si", "Si", "Ge", "Pt", "Pt", "Ge", "Si", "Si", "Si", "Ge", "Ge", "Ge", "Si", "Si", "Si", "Ge", "Ge", "Ge", "Si", "Si", "Si", "Ge", "Ge", "Ge", "Si", "Si", "Si", "Ge", "Ge", "Ge", "Si", "Si", "Si", "Ge", "Ge", "Ge", "Si", "Si", "Si", "Ge", "Ge", "Ge", "Si", "Si", "Si", "Ge", "Ge", "Ge", "Si", "Si", "Si", "Ge", "Ge", "Ge", "Pt", "Pt", "Pt", "Si", "Si", "Ge", "Pt", "Si", "Pt", "Pt", "Pt", "Pt", "Pt", "Nb", "Nb", "Nb", "Nb", "Pt", "Pt", "Pt", "Pt", "Pt", "Pt", "Pt", "Pt", "Nb", "Nb", "Nb", "Nb", "Pt", "Pt", "Pt", "Pt", "Pt", "Pt", "Pt", "Pt"], "cartesian_positions_angstrom": [[0.557, 2.206, -15.541], [-4.335, 3.207, -15.324], [2.524, 4.16, -15.422], [-2.384, 5.144, -15.249], [-1.796, 2.522, -13.98], [0.048, 4.595, -13.88], [-5.033, 5.796, -13.895], [-2.936, 7.586, -13.872], [0.302, 1.859, -13.005], [-4.966, 2.651, -12.79], [-3.168, 4.319, -12.455], [2.188, 3.054, -11.76], [-2.142, 1.564, -11.782], [-0.887, 4.267, -11.572], [-6.949, 3.566, -11.241], [0.014, 2.122, -10.639], [-4.034, 2.392, -10.506], [-3.866, 5.211, -10.185], [-1.98, 2.036, -9.145], [1.849, 1.908, -9.068], [-1.847, 5.885, -8.939], [1.973, 3.944, -7.736], [-1.913, 3.9, -7.599], [-5.937, 3.926, -7.569], [-3.914, 3.926, -6.255], [-0.056, 0.005, -6.239], [0.053, 3.914, -6.258], [-3.921, 5.881, -4.852], [0.0, 1.96, -4.852], [-3.921, 1.96, -4.852], [-1.96, 1.96, -3.465], [-1.96, 5.881, -3.465], [1.96, 1.96, -3.465], [-1.96, 3.921, -2.079], [-5.881, 3.921, -2.079], [1.96, 3.921, -2.079], [0.0, 0.0, -0.693], [0.0, 3.921, -0.693], [-3.921, 3.921, -0.693], [0.0, 1.96, 0.693], [-3.921, 1.96, 0.693], [-3.921, 5.881, 0.693], [-1.96, 5.881, 2.079], [1.96, 1.96, 2.079], [-1.96, 1.96, 2.079], [-5.881, 3.921, 3.465], [1.96, 3.921, 3.465], [-1.96, 3.921, 3.465], [0.0, 3.921, 4.852], [-3.921, 3.921, 4.852], [0.0, 0.0, 4.852], [-3.923, 1.956, 6.241], [-3.92, 5.88, 6.244], [0.001, 1.962, 6.248], [-1.968, 1.952, 7.635], [1.964, 1.965, 7.644], [-1.96, 5.873, 7.639], [-5.882, 3.916, 9.024], [-1.975, 3.905, 9.031], [1.973, 3.924, 9.045], [-0.006, 3.88, 10.41], [-3.938, 3.95, 10.43], [-7.824, 3.922, 10.446], [-0.019, 5.86, 11.733], [-3.929, 5.899, 11.862], [0.09, 1.957, 11.864], [-1.988, 1.589, 13.225], [-1.959, 5.893, 13.338], [2.013, 2.161, 13.427], [-1.652, 3.721, 14.305], [-5.936, 4.066, 14.611], [-3.879, 2.162, 14.711], [-0.183, 2.1, 15.237], [2.455, 3.905, 15.018], [-3.651, 4.686, 15.231], [-3.417, 7.495, 16.494], [-5.662, 5.861, 16.598], [-0.661, 4.606, 16.598], [-2.531, 2.61, 16.733], [-4.997, 3.169, 18.016], [-3.064, 5.146, 18.018], [-0.133, 2.167, 18.073], [1.786, 4.175, 18.1], [-0.633, 4.646, 19.394], [-3.558, 7.576, 19.338], [-2.589, 2.692, 19.443], [-5.507, 5.611, 19.369], [-5.042, 3.177, 20.792], [-0.119, 2.188, 20.808], [-3.079, 5.144, 20.82], [1.837, 4.148, 20.825], [-5.513, 5.618, 22.202], [-0.628, 4.652, 22.204], [-3.56, 7.576, 22.2], [-2.59, 2.691, 22.207], [-5.039, 3.172, 23.581], [-0.127, 2.191, 23.545], [-3.072, 5.135, 23.609], [1.832, 4.153, 23.61], [-5.494, 5.597, 25.042], [-0.638, 4.673, 25.047], [-3.546, 7.551, 25.044], [-2.61, 2.716, 25.01]]}, "structure_relaxed_in_r2scan": {"lattice_angstrom": [[3.921, 3.921, 0.0], [-7.841, 3.921, 0.0], [-0.673, 0.007, 41.713]], "species": ["Nb", "Nb", "Nb", "Nb", "Pt", "Pt", "Pt", "Pt", "Si", "Si", "Pt", "Ge", "Si", "Si", "Ge", "Pt", "Pt", "Ge", "Si", "Si", "Si", "Ge", "Ge", "Ge", "Si", "Si", "Si", "Ge", "Ge", "Ge", "Si", "Si", "Si", "Ge", "Ge", "Ge", "Si", "Si", "Si", "Ge", "Ge", "Ge", "Si", "Si", "Si", "Ge", "Ge", "Ge", "Si", "Si", "Si", "Ge", "Ge", "Ge", "Si", "Si", "Si", "Ge", "Ge", "Ge", "Si", "Si", "Si", "Ge", "Ge", "Ge", "Pt", "Pt", "Pt", "Si", "Si", "Ge", "Pt", "Si", "Pt", "Pt", "Pt", "Pt", "Pt", "Nb", "Nb", "Nb", "Nb", "Pt", "Pt", "Pt", "Pt", "Pt", "Pt", "Pt", "Pt", "Nb", "Nb", "Nb", "Nb", "Pt", "Pt", "Pt", "Pt", "Pt", "Pt", "Pt", "Pt"], "cartesian_positions_angstrom": [[0.527, 2.177, -15.564], [-4.372, 3.221, -15.317], [2.49, 4.125, -15.421], [-2.382, 5.108, -15.253], [-1.845, 2.471, -14.019], [0.009, 4.533, -13.85], [-5.027, 5.803, -13.907], [-2.973, 7.627, -13.897], [0.36, 1.989, -13.022], [-5.004, 2.641, -12.8], [-3.183, 4.266, -12.452], [2.283, 3.041, -11.728], [-2.102, 1.593, -11.814], [-0.898, 4.269, -11.555], [-6.911, 3.583, -11.265], [0.01, 2.155, -10.641], [-3.999, 2.35, -10.482], [-3.868, 5.205, -10.203], [-1.963, 2.036, -9.13], [1.842, 1.914, -9.059], [-1.87, 5.893, -8.949], [1.987, 3.953, -7.729], [-1.918, 3.911, -7.596], [-5.931, 3.927, -7.568], [-3.916, 3.927, -6.249], [-0.046, 0.004, -6.229], [0.054, 3.912, -6.256], [-3.921, 5.881, -4.852], [0.0, 1.96, -4.852], [-3.921, 1.96, -4.852], [-1.96, 1.96, -3.465], [-1.96, 5.881, -3.465], [1.96, 1.96, -3.465], [-1.96, 3.921, -2.079], [-5.881, 3.921, -2.079], [1.96, 3.921, -2.079], [0.0, 0.0, -0.693], [0.0, 3.921, -0.693], [-3.921, 3.921, -0.693], [0.0, 1.96, 0.693], [-3.921, 1.96, 0.693], [-3.921, 5.881, 0.693], [-1.96, 5.881, 2.079], [1.96, 1.96, 2.079], [-1.96, 1.96, 2.079], [-5.881, 3.921, 3.465], [1.96, 3.921, 3.465], [-1.96, 3.921, 3.465], [0.0, 3.921, 4.852], [-3.921, 3.921, 4.852], [0.0, 0.0, 4.852], [-3.923, 1.957, 6.241], [-3.923, 5.879, 6.248], [0.001, 1.963, 6.248], [-1.968, 1.956, 7.633], [1.959, 1.963, 7.649], [-1.959, 5.868, 7.638], [-5.888, 3.908, 9.022], [-1.98, 3.904, 9.035], [1.973, 3.932, 9.038], [-0.007, 3.882, 10.41], [-3.948, 3.954, 10.432], [-7.829, 3.92, 10.446], [0.023, 5.866, 11.72], [-3.957, 5.893, 11.858], [0.13, 1.962, 11.849], [-1.96, 1.666, 13.206], [-1.946, 5.877, 13.283], [2.012, 2.037, 13.478], [-1.653, 3.747, 14.331], [-5.924, 3.96, 14.667], [-3.877, 2.155, 14.694], [-0.204, 2.066, 15.229], [2.574, 3.853, 14.91], [-3.66, 4.706, 15.223], [-3.406, 7.478, 16.508], [-5.704, 5.928, 16.55], [-0.676, 4.596, 16.579], [-2.553, 2.62, 16.717], [-4.996, 3.173, 18.004], [-3.074, 5.162, 18.002], [-0.126, 2.18, 18.07], [1.794, 4.197, 18.09], [-0.636, 4.662, 19.378], [-3.552, 7.589, 19.331], [-2.59, 2.704, 19.436], [-5.503, 5.625, 19.339], [-5.043, 3.19, 20.768], [-0.12, 2.19, 20.785], [-3.083, 5.156, 20.799], [1.834, 4.146, 20.797], [-5.512, 5.617, 22.177], [-0.633, 4.664, 22.179], [-3.563, 7.584, 22.178], [-2.587, 2.695, 22.184], [-5.039, 3.18, 23.557], [-0.126, 2.202, 23.517], [-3.072, 5.137, 23.587], [1.826, 4.156, 23.587], [-5.506, 5.596, 25.01], [-0.646, 4.678, 25.023], [-3.555, 7.551, 25.009], [-2.616, 2.715, 24.974]]}}, {"contact_face": "(103)", "contact_strains_percent": [-1.2, -1.8], "area_angstrom2": 92.2, "formula": "Ge49Nb25Pt56Si55", "electron_barrier_eV": 0.62, "hole_barrier_eV": 0.41, "interface_energy_J_per_m2": 0.54, "rough_electron_barriers_at_the_semiconductors_upper_and_lower_faces_from_the_field_in_its_middle_eV": [0.49, 0.75], "k_mesh": [4, 2, 1], "largest_force_eV_per_angstrom": 0.103, "relaxation_settled": true, "thickest_mixed_layer_angstrom": 2.3, "contact_atoms": 81, "contact_atoms_over_3.6_angstrom_from_the_semiconductors": 45, "structure_from_the_learned_potential": {"lattice_angstrom": [[7.841, 0.0, 0.0], [0.0, 11.762, 0.0], [0.05, -0.355, 37.529]], "species": ["Nb", "Nb", "Pt", "Nb", "Pt", "Pt", "Pt", "Pt", "Pt", "Nb", "Pt", "Si", "Pt", "Si", "Nb", "Si", "Pt", "Pt", "Si", "Nb", "Pt", "Pt", "Pt", "Pt", "Si", "Si", "Si", "Pt", "Ge", "Ge", "Ge", "Ge", "Ge", "Ge", "Si", "Si", "Si", "Si", "Si", "Si", "Ge", "Ge", "Ge", "Ge", "Ge", "Ge", "Si", "Si", "Si", "Si", "Si", "Si", "Ge", "Ge", "Ge", "Ge", "Ge", "Ge", "Si", "Si", "Si", "Si", "Si", "Si", "Ge", "Ge", "Ge", "Ge", "Ge", "Ge", "Si", "Si", "Si", "Si", "Si", "Si", "Ge", "Ge", "Ge", "Ge", "Ge", "Ge", "Si", "Si", "Si", "Si", "Si", "Si", "Ge", "Ge", "Ge", "Ge", "Ge", "Ge", "Si", "Si", "Si", "Si", "Si", "Si", "Ge", "Ge", "Ge", "Ge", "Ge", "Ge", "Si", "Si", "Si", "Si", "Si", "Si", "Ge", "Ge", "Ge", "Ge", "Ge", "Ge", "Ge", "Si", "Si", "Si", "Pt", "Si", "Si", "Pt", "Pt", "Pt", "Pt", "Pt", "Pt", "Pt", "Pt", "Nb", "Nb", "Nb", "Si", "Pt", "Pt", "Pt", "Pt", "Pt", "Pt", "Pt", "Nb", "Nb", "Nb", "Pt", "Nb", "Pt", "Pt", "Pt", "Pt", "Nb", "Nb", "Nb", "Nb", "Pt", "Pt", "Pt", "Pt", "Pt", "Pt", "Pt", "Pt", "Nb", "Nb", "Nb", "Nb", "Pt", "Pt", "Pt", "Pt", "Pt", "Pt", "Pt", "Pt", "Nb", "Nb", "Nb", "Nb", "Pt", "Pt", "Pt", "Pt"], "cartesian_positions_angstrom": [[3.876, 8.188, -15.3], [1.941, 2.313, -15.205], [3.906, 0.287, -15.203], [7.786, 7.985, -15.173], [7.789, 4.218, -15.21], [7.71, 0.405, -15.144], [2.052, 6.042, -15.144], [5.684, 6.033, -15.138], [1.877, 9.983, -15.143], [5.774, 2.355, -15.131], [5.842, 10.037, -15.085], [3.873, 6.239, -13.49], [1.911, 0.178, -13.301], [1.581, 4.277, -13.288], [7.768, 10.044, -13.264], [6.152, 4.265, -13.222], [5.758, 7.986, -13.144], [2.006, 7.996, -13.137], [3.848, 1.718, -13.143], [3.904, 10.169, -13.124], [7.793, 2.427, -13.008], [5.845, 0.358, -12.937], [7.789, 5.941, -12.889], [3.845, 4.08, -12.564], [7.811, 7.993, -11.756], [3.884, 7.946, -11.624], [0.142, 0.34, -11.682], [2.232, 1.855, -11.212], [4.469, 0.795, -10.798], [3.88, 5.736, -10.568], [7.769, 2.88, -10.469], [7.803, 5.504, -10.418], [3.946, 10.068, -10.302], [0.013, 9.964, -10.318], [5.985, 1.878, -9.134], [1.949, 5.854, -9.104], [5.818, 5.801, -9.106], [1.98, 9.88, -8.978], [1.868, 2.077, -8.968], [5.897, 9.804, -8.961], [5.799, 3.852, -7.69], [1.962, 7.837, -7.689], [5.881, 7.772, -7.673], [5.964, 11.77, -7.6], [1.955, 0.078, -7.61], [1.962, 3.989, -7.589], [3.949, 0.025, -6.257], [3.915, 3.919, -6.223], [3.919, 7.833, -6.265], [0.034, 0.007, -6.198], [-0.052, 3.917, -6.269], [0.002, 7.828, -6.268], [3.921, 1.96, -4.852], [3.921, 5.881, -4.852], [3.921, 9.802, -4.852], [0.0, 1.96, -4.852], [0.0, 5.881, -4.852], [0.0, 9.802, -4.852], [5.881, 9.802, -3.465], [5.881, 1.96, -3.465], [5.881, 5.881, -3.465], [1.96, 9.802, -3.465], [1.96, 1.96, -3.465], [1.96, 5.881, -3.465], [5.881, 0.0, -2.079], [5.881, 3.921, -2.079], [5.881, 7.841, -2.079], [1.96, 0.0, -2.079], [1.96, 3.921, -2.079], [1.96, 7.841, -2.079], [0.0, 7.841, -0.693], [0.0, 0.0, -0.693], [0.0, 3.921, -0.693], [3.921, 7.841, -0.693], [3.921, 0.0, -0.693], [3.921, 3.921, -0.693], [0.0, 9.802, 0.693], [0.0, 1.96, 0.693], [0.0, 5.881, 0.693], [3.921, 9.802, 0.693], [3.921, 1.96, 0.693], [3.921, 5.881, 0.693], [1.96, 5.881, 2.079], [1.96, 9.802, 2.079], [1.96, 1.96, 2.079], [5.881, 5.881, 2.079], [5.881, 9.802, 2.079], [5.881, 1.96, 2.079], [1.96, 7.841, 3.465], [1.96, 0.0, 3.465], [1.96, 3.921, 3.465], [5.881, 7.841, 3.465], [5.881, 0.0, 3.465], [5.881, 3.921, 3.465], [3.921, 3.921, 4.852], [3.921, 7.841, 4.852], [3.921, 0.0, 4.852], [7.841, 3.921, 4.852], [7.841, 7.841, 4.852], [7.841, 0.0, 4.852], [3.952, 5.878, 6.24], [3.903, 9.798, 6.267], [3.95, 1.962, 6.238], [7.865, 5.871, 6.236], [7.785, 9.803, 6.246], [7.866, 1.964, 6.241], [1.995, 1.961, 7.63], [1.99, 5.866, 7.624], [5.908, 1.952, 7.629], [5.914, 5.878, 7.635], [1.911, 9.826, 7.634], [5.848, 9.803, 7.698], [1.784, 7.833, 8.978], [5.868, 3.914, 9.0], [1.83, 0.027, 9.032], [5.971, 7.808, 9.04], [1.955, 3.913, 9.013], [5.873, 0.027, 9.041], [3.91, 7.505, 10.38], [7.816, 3.895, 10.429], [3.934, 0.229, 10.448], [3.906, 3.885, 10.448], [2.86, 9.828, 10.569], [7.774, 0.094, 10.557], [7.84, 7.655, 10.618], [7.758, 1.991, 11.98], [3.902, 1.975, 12.001], [5.85, 7.785, 12.079], [7.823, 5.73, 12.027], [3.879, 5.713, 12.06], [1.908, 7.732, 12.173], [5.783, 11.61, 12.189], [1.866, 11.781, 12.238], [1.927, 3.758, 12.232], [5.86, 3.813, 12.242], [0.025, 9.752, 12.256], [4.203, 9.583, 12.481], [2.022, 9.772, 14.128], [3.914, 7.721, 14.168], [3.915, 3.883, 14.172], [7.826, 3.886, 14.169], [5.908, 9.75, 14.229], [5.866, 1.879, 14.194], [7.837, 7.739, 14.191], [3.905, 11.718, 14.228], [1.946, 5.807, 14.212], [5.876, 5.835, 14.216], [1.958, 1.902, 14.229], [7.836, 11.716, 14.246], [5.864, 11.718, 16.237], [7.838, 5.832, 16.219], [1.96, 11.71, 16.232], [3.913, 5.831, 16.216], [5.878, 7.754, 16.234], [7.832, 1.88, 16.24], [1.961, 7.758, 16.212], [3.912, 1.902, 16.268], [5.878, 3.841, 16.251], [7.86, 9.723, 16.239], [1.947, 3.838, 16.262], [3.913, 9.712, 16.263], [5.878, 1.903, 18.273], [7.844, 7.791, 18.247], [1.95, 1.897, 18.279], [3.914, 7.775, 18.27], [5.889, 9.726, 18.276], [7.835, 3.84, 18.28], [1.95, 9.736, 18.3], [3.915, 3.836, 18.277], [5.884, 5.785, 18.294], [7.835, 11.67, 18.314], [1.948, 5.786, 18.292], [3.913, 11.668, 18.303], [5.83, 3.848, 20.311], [7.828, 9.738, 20.342], [2.002, 3.849, 20.305], [3.927, 9.731, 20.289], [5.883, 11.711, 20.328], [7.838, 5.774, 20.301], [1.947, 11.701, 20.359], [3.917, 5.806, 20.278], [5.91, 7.717, 20.346], [7.831, 1.884, 20.368], [1.928, 7.712, 20.345], [3.92, 1.886, 20.379]]}, "structure_relaxed_in_r2scan": {"lattice_angstrom": [[7.841, 0.0, 0.0], [0.0, 11.762, 0.0], [0.061, -0.403, 37.486]], "species": ["Nb", "Nb", "Pt", "Nb", "Pt", "Pt", "Pt", "Pt", "Pt", "Nb", "Pt", "Si", "Pt", "Si", "Nb", "Si", "Pt", "Pt", "Si", "Nb", "Pt", "Pt", "Pt", "Pt", "Si", "Si", "Si", "Pt", "Ge", "Ge", "Ge", "Ge", "Ge", "Ge", "Si", "Si", "Si", "Si", "Si", "Si", "Ge", "Ge", "Ge", "Ge", "Ge", "Ge", "Si", "Si", "Si", "Si", "Si", "Si", "Ge", "Ge", "Ge", "Ge", "Ge", "Ge", "Si", "Si", "Si", "Si", "Si", "Si", "Ge", "Ge", "Ge", "Ge", "Ge", "Ge", "Si", "Si", "Si", "Si", "Si", "Si", "Ge", "Ge", "Ge", "Ge", "Ge", "Ge", "Si", "Si", "Si", "Si", "Si", "Si", "Ge", "Ge", "Ge", "Ge", "Ge", "Ge", "Si", "Si", "Si", "Si", "Si", "Si", "Ge", "Ge", "Ge", "Ge", "Ge", "Ge", "Si", "Si", "Si", "Si", "Si", "Si", "Ge", "Ge", "Ge", "Ge", "Ge", "Ge", "Ge", "Si", "Si", "Si", "Pt", "Si", "Si", "Pt", "Pt", "Pt", "Pt", "Pt", "Pt", "Pt", "Pt", "Nb", "Nb", "Nb", "Si", "Pt", "Pt", "Pt", "Pt", "Pt", "Pt", "Pt", "Nb", "Nb", "Nb", "Pt", "Nb", "Pt", "Pt", "Pt", "Pt", "Nb", "Nb", "Nb", "Nb", "Pt", "Pt", "Pt", "Pt", "Pt", "Pt", "Pt", "Pt", "Nb", "Nb", "Nb", "Nb", "Pt", "Pt", "Pt", "Pt", "Pt", "Pt", "Pt", "Pt", "Nb", "Nb", "Nb", "Nb", "Pt", "Pt", "Pt", "Pt"], "cartesian_positions_angstrom": [[3.863, 8.19, -15.292], [1.947, 2.344, -15.184], [3.902, 0.268, -15.212], [7.781, 7.982, -15.134], [7.783, 4.246, -15.19], [7.676, 0.407, -15.143], [2.048, 6.05, -15.147], [5.676, 6.042, -15.153], [1.872, 9.986, -15.155], [5.758, 2.376, -15.117], [5.824, 10.03, -15.116], [3.876, 6.213, -13.499], [1.883, 0.196, -13.318], [1.573, 4.301, -13.297], [7.745, 10.073, -13.285], [6.15, 4.265, -13.253], [5.739, 7.984, -13.146], [2.0, 8.006, -13.127], [3.838, 1.668, -13.147], [3.886, 10.156, -13.129], [7.826, 2.394, -13.026], [5.852, 0.357, -12.933], [7.778, 5.923, -12.832], [3.838, 4.075, -12.51], [7.794, 8.02, -11.782], [3.88, 7.955, -11.619], [0.166, 0.338, -11.648], [2.253, 1.841, -11.217], [4.488, 0.821, -10.793], [3.881, 5.764, -10.545], [7.793, 2.813, -10.442], [7.806, 5.421, -10.415], [3.937, 10.11, -10.319], [0.012, 9.929, -10.336], [5.982, 1.866, -9.107], [1.94, 5.855, -9.099], [5.832, 5.802, -9.104], [1.979, 9.875, -8.982], [1.908, 2.072, -8.955], [5.89, 9.807, -8.974], [5.799, 3.855, -7.686], [1.965, 7.84, -7.691], [5.872, 7.78, -7.681], [5.96, 11.755, -7.586], [1.963, 0.072, -7.61], [1.964, 3.991, -7.586], [3.948, 0.019, -6.247], [3.913, 3.92, -6.217], [3.917, 7.83, -6.266], [0.04, 0.007, -6.195], [-0.051, 3.915, -6.266], [0.0, 7.827, -6.274], [3.921, 1.96, -4.852], [3.921, 5.881, -4.852], [3.921, 9.802, -4.852], [0.0, 1.96, -4.852], [0.0, 5.881, -4.852], [0.0, 9.802, -4.852], [5.881, 9.802, -3.465], [5.881, 1.96, -3.465], [5.881, 5.881, -3.465], [1.96, 9.802, -3.465], [1.96, 1.96, -3.465], [1.96, 5.881, -3.465], [5.881, 0.0, -2.079], [5.881, 3.921, -2.079], [5.881, 7.841, -2.079], [1.96, 0.0, -2.079], [1.96, 3.921, -2.079], [1.96, 7.841, -2.079], [0.0, 7.841, -0.693], [0.0, 0.0, -0.693], [0.0, 3.921, -0.693], [3.921, 7.841, -0.693], [3.921, 0.0, -0.693], [3.921, 3.921, -0.693], [0.0, 9.802, 0.693], [0.0, 1.96, 0.693], [0.0, 5.881, 0.693], [3.921, 9.802, 0.693], [3.921, 1.96, 0.693], [3.921, 5.881, 0.693], [1.96, 5.881, 2.079], [1.96, 9.802, 2.079], [1.96, 1.96, 2.079], [5.881, 5.881, 2.079], [5.881, 9.802, 2.079], [5.881, 1.96, 2.079], [1.96, 7.841, 3.465], [1.96, 0.0, 3.465], [1.96, 3.921, 3.465], [5.881, 7.841, 3.465], [5.881, 0.0, 3.465], [5.881, 3.921, 3.465], [3.921, 3.921, 4.852], [3.921, 7.841, 4.852], [3.921, 0.0, 4.852], [7.841, 3.921, 4.852], [7.841, 7.841, 4.852], [7.841, 0.0, 4.852], [3.935, 5.881, 6.25], [3.902, 9.801, 6.254], [3.93, 1.967, 6.239], [7.884, 5.872, 6.239], [7.806, 9.809, 6.233], [7.851, 1.968, 6.246], [1.977, 1.982, 7.637], [1.99, 5.896, 7.672], [5.886, 1.962, 7.623], [5.921, 5.862, 7.598], [1.92, 9.846, 7.622], [5.861, 9.82, 7.643], [1.78, 7.888, 9.029], [5.872, 3.92, 9.013], [1.835, 0.042, 9.054], [5.986, 7.815, 8.95], [1.948, 3.928, 9.051], [5.87, 0.029, 9.015], [4.001, 7.511, 10.371], [7.812, 3.869, 10.448], [3.941, 0.188, 10.451], [3.918, 3.897, 10.453], [2.892, 9.779, 10.55], [7.749, 0.028, 10.552], [7.766, 7.669, 10.61], [7.765, 1.959, 11.978], [3.908, 1.971, 11.972], [5.84, 7.806, 12.168], [7.803, 5.726, 12.025], [3.896, 5.74, 12.076], [1.876, 7.706, 12.158], [5.757, 11.598, 12.207], [1.896, 11.756, 12.225], [1.937, 3.777, 12.266], [5.862, 3.812, 12.286], [0.02, 9.74, 12.271], [4.158, 9.61, 12.517], [2.016, 9.744, 14.132], [3.9, 7.723, 14.181], [3.915, 3.881, 14.167], [7.824, 3.876, 14.167], [5.906, 9.742, 14.257], [5.863, 1.885, 14.196], [7.842, 7.73, 14.206], [3.9, 11.714, 14.243], [1.937, 5.804, 14.194], [5.873, 5.832, 14.208], [1.961, 1.906, 14.219], [7.841, 11.72, 14.228], [5.861, 11.706, 16.234], [7.835, 5.816, 16.218], [1.968, 11.704, 16.222], [3.91, 5.817, 16.202], [5.878, 7.728, 16.218], [7.83, 1.861, 16.233], [1.955, 7.726, 16.196], [3.916, 1.908, 16.271], [5.878, 3.828, 16.247], [7.871, 9.734, 16.243], [1.945, 3.815, 16.252], [3.904, 9.71, 16.269], [5.884, 1.873, 18.257], [7.847, 7.777, 18.232], [1.941, 1.869, 18.267], [3.91, 7.752, 18.257], [5.884, 9.708, 18.258], [7.832, 3.816, 18.252], [1.948, 9.73, 18.282], [3.914, 3.81, 18.266], [5.886, 5.769, 18.282], [7.828, 11.656, 18.318], [1.949, 5.768, 18.269], [3.911, 11.655, 18.299], [5.832, 3.813, 20.292], [7.832, 9.704, 20.303], [1.997, 3.818, 20.279], [3.921, 9.702, 20.256], [5.884, 11.683, 20.324], [7.842, 5.773, 20.273], [1.945, 11.679, 20.371], [3.916, 5.755, 20.242], [5.903, 7.687, 20.322], [7.834, 1.873, 20.355], [1.938, 7.687, 20.322], [3.919, 1.869, 20.365]]}}, {"contact_face": "(001)", "contact_strains_percent": [-1.3, -6.9], "area_angstrom2": 61.5, "formula": "Ge37Nb18Pt47Si42", "electron_barrier_eV": 0.81, "hole_barrier_eV": 0.23, "interface_energy_J_per_m2": 0.1, "k_mesh": [6, 2, 1], "largest_force_eV_per_angstrom": 0.03, "relaxation_settled": true, "thickest_mixed_layer_angstrom": 2.4, "contact_atoms": 65, "contact_atoms_over_3.6_angstrom_from_the_semiconductors": 34, "structure_from_the_learned_potential": {"lattice_angstrom": [[3.921, 3.921, 0.0], [-7.841, 7.841, 0.0], [2.907, -0.949, 43.851]], "species": ["Nb", "Nb", "Nb", "Nb", "Nb", "Nb", "Pt", "Pt", "Pt", "Pt", "Pt", "Pt", "Si", "Si", "Pt", "Pt", "Si", "Pt", "Pt", "Ge", "Pt", "Si", "Pt", "Si", "Ge", "Ge", "Ge", "Ge", "Si", "Si", "Si", "Si", "Ge", "Ge", "Ge", "Ge", "Si", "Si", "Si", "Si", "Ge", "Ge", "Ge", "Ge", "Si", "Si", "Si", "Si", "Ge", "Ge", "Ge", "Ge", "Si", "Si", "Si", "Si", "Ge", "Ge", "Ge", "Ge", "Si", "Si", "Si", "Si", "Ge", "Ge", "Ge", "Ge", "Si", "Si", "Si", "Si", "Ge", "Ge", "Ge", "Ge", "Si", "Si", "Si", "Si", "Ge", "Ge", "Ge", "Ge", "Si", "Si", "Si", "Si", "Ge", "Ge", "Ge", "Ge", "Pt", "Pt", "Pt", "Pt", "Pt", "Si", "Si", "Si", "Si", "Si", "Pt", "Pt", "Pt", "Pt", "Pt", "Pt", "Nb", "Nb", "Nb", "Nb", "Nb", "Nb", "Pt", "Pt", "Pt", "Pt", "Pt", "Pt", "Pt", "Pt", "Pt", "Pt", "Pt", "Pt", "Nb", "Nb", "Nb", "Nb", "Nb", "Nb", "Pt", "Pt", "Pt", "Pt", "Pt", "Pt", "Pt", "Pt", "Pt", "Pt", "Pt", "Pt"], "cartesian_positions_angstrom": [[-2.481, 3.244, -17.136], [-0.517, 5.216, -17.146], [0.259, 0.473, -17.016], [-2.913, 7.472, -16.335], [2.209, 2.456, -16.885], [-4.835, 5.501, -16.292], [-0.2, 2.92, -15.578], [-5.482, 8.057, -15.269], [-2.241, 5.02, -15.088], [1.734, 4.894, -15.524], [-3.382, 9.944, -15.206], [-0.308, 6.995, -14.954], [-0.137, 0.479, -14.314], [-2.125, 8.308, -13.886], [2.135, 2.59, -13.848], [-3.858, 6.574, -13.55], [-2.507, 3.718, -13.128], [-0.481, 5.218, -12.781], [-0.507, 2.526, -12.9], [-5.629, 8.176, -12.71], [-0.634, 7.975, -12.006], [1.283, 3.883, -12.021], [3.703, 3.921, -11.904], [-3.133, 7.79, -11.537], [-0.089, 6.074, -10.485], [-3.86, 9.837, -10.445], [-3.918, 5.796, -10.381], [-0.003, 1.942, -10.432], [1.921, 5.938, -9.097], [-1.962, 5.81, -9.0], [-5.84, 9.781, -9.072], [-5.871, 5.94, -8.986], [1.952, 3.936, -7.712], [-1.96, 7.834, -7.66], [-1.957, 3.89, -7.594], [-5.885, 7.876, -7.596], [3.89, 3.93, -6.257], [0.026, 3.915, -6.252], [-3.939, 3.917, -6.241], [-3.906, 7.848, -6.241], [0.0, 1.96, -4.852], [0.0, 5.881, -4.852], [-3.921, 5.881, -4.852], [-3.921, 9.802, -4.852], [-1.96, 9.802, -3.465], [1.96, 1.96, -3.465], [-1.96, 1.96, -3.465], [-1.96, 5.881, -3.465], [-5.881, 7.841, -2.079], [1.96, 3.921, -2.079], [-1.96, 3.921, -2.079], [-1.96, 7.841, -2.079], [-3.921, 3.921, -0.693], [-3.921, 7.841, -0.693], [3.921, 3.921, -0.693], [0.0, 3.921, -0.693], [-3.921, 5.881, 0.693], [-3.921, 9.802, 0.693], [0.0, 1.96, 0.693], [0.0, 5.881, 0.693], [-1.96, 1.96, 2.079], [-1.96, 5.881, 2.079], [-5.881, 5.881, 2.079], [1.96, 1.96, 2.079], [-1.96, 3.921, 3.465], [-1.96, 7.841, 3.465], [-5.881, 7.841, 3.465], [1.96, 3.921, 3.465], [3.921, 3.921, 4.852], [0.0, 3.921, 4.852], [0.0, 7.841, 4.852], [-3.921, 7.841, 4.852], [-0.005, 1.956, 6.249], [0.001, 5.882, 6.237], [-3.91, 5.883, 6.248], [-3.93, 9.798, 6.245], [-1.962, 9.801, 7.624], [1.949, 5.878, 7.639], [-5.889, 9.776, 7.651], [-1.945, 5.891, 7.645], [-1.955, 3.923, 9.029], [1.948, 3.906, 9.024], [-5.89, 7.806, 9.051], [-1.928, 7.862, 9.034], [-3.901, 7.874, 10.407], [-0.001, 3.85, 10.428], [-3.893, 4.002, 10.453], [-3.944, 11.692, 10.436], [0.046, 5.872, 11.691], [-4.036, 9.752, 11.854], [0.012, 1.872, 11.829], [-3.833, 6.014, 11.938], [-5.984, 6.64, 13.119], [-1.677, 6.351, 13.368], [1.921, 5.702, 13.295], [-5.912, 9.447, 13.453], [-3.362, 4.151, 13.607], [-1.688, 8.571, 14.211], [2.264, 3.718, 14.519], [-0.108, 2.241, 14.619], [-4.986, 7.477, 15.065], [-2.147, 5.27, 15.37], [-7.321, 8.008, 15.662], [0.151, 4.482, 15.557], [-2.786, 7.493, 16.067], [-2.254, 2.874, 15.936], [-4.52, 5.271, 16.349], [-4.972, 9.668, 16.166], [0.279, 2.395, 17.407], [-0.202, 6.708, 17.885], [2.244, 4.392, 17.395], [-2.954, 9.599, 17.947], [-4.948, 7.594, 17.961], [-2.128, 4.752, 18.004], [-4.519, 5.213, 19.242], [-1.682, 2.39, 19.324], [-7.359, 8.097, 19.068], [-2.573, 7.202, 19.214], [0.281, 4.361, 19.289], [-5.41, 10.072, 19.038], [-0.17, 6.77, 20.75], [2.51, 4.08, 21.149], [-3.024, 9.624, 20.79], [-2.13, 4.814, 20.789], [0.556, 2.131, 21.147], [-4.986, 7.663, 20.804], [0.084, 4.555, 22.409], [-5.032, 9.669, 22.674], [-2.569, 7.214, 22.039], [-1.874, 2.589, 22.397], [-6.996, 7.706, 22.679], [-4.534, 5.248, 22.054], [-0.384, 6.988, 23.658], [2.346, 4.255, 23.96], [-2.58, 9.182, 23.982], [-2.346, 5.027, 23.663], [0.388, 2.292, 23.964], [-4.545, 7.23, 23.953], [-0.08, 4.708, 25.461], [-5.016, 9.692, 25.419], [-2.179, 6.803, 25.819], [-2.038, 2.752, 25.464], [-6.982, 7.721, 25.424], [-4.146, 4.844, 25.836]]}, "structure_relaxed_in_r2scan": {"lattice_angstrom": [[3.921, 3.921, 0.0], [-7.841, 7.841, 0.0], [2.808, -0.912, 43.755]], "species": ["Nb", "Nb", "Nb", "Nb", "Nb", "Nb", "Pt", "Pt", "Pt", "Pt", "Pt", "Pt", "Si", "Si", "Pt", "Pt", "Si", "Pt", "Pt", "Ge", "Pt", "Si", "Pt", "Si", "Ge", "Ge", "Ge", "Ge", "Si", "Si", "Si", "Si", "Ge", "Ge", "Ge", "Ge", "Si", "Si", "Si", "Si", "Ge", "Ge", "Ge", "Ge", "Si", "Si", "Si", "Si", "Ge", "Ge", "Ge", "Ge", "Si", "Si", "Si", "Si", "Ge", "Ge", "Ge", "Ge", "Si", "Si", "Si", "Si", "Ge", "Ge", "Ge", "Ge", "Si", "Si", "Si", "Si", "Ge", "Ge", "Ge", "Ge", "Si", "Si", "Si", "Si", "Ge", "Ge", "Ge", "Ge", "Si", "Si", "Si", "Si", "Ge", "Ge", "Ge", "Ge", "Pt", "Pt", "Pt", "Pt", "Pt", "Si", "Si", "Si", "Si", "Si", "Pt", "Pt", "Pt", "Pt", "Pt", "Pt", "Nb", "Nb", "Nb", "Nb", "Nb", "Nb", "Pt", "Pt", "Pt", "Pt", "Pt", "Pt", "Pt", "Pt", "Pt", "Pt", "Pt", "Pt", "Nb", "Nb", "Nb", "Nb", "Nb", "Nb", "Pt", "Pt", "Pt", "Pt", "Pt", "Pt", "Pt", "Pt", "Pt", "Pt", "Pt", "Pt"], "cartesian_positions_angstrom": [[-2.441, 3.28, -17.092], [-0.479, 5.275, -17.115], [0.332, 0.487, -17.014], [-2.805, 7.493, -16.366], [2.277, 2.452, -16.93], [-4.709, 5.506, -16.327], [-0.111, 2.871, -15.559], [-5.367, 8.102, -15.282], [-2.172, 5.086, -15.03], [1.794, 4.863, -15.576], [-3.248, 9.988, -15.218], [-0.228, 7.012, -14.864], [-0.115, 0.559, -14.313], [-2.098, 8.301, -13.876], [2.231, 2.61, -13.892], [-3.823, 6.58, -13.41], [-2.438, 3.669, -13.151], [-0.422, 5.234, -12.721], [-0.394, 2.539, -12.811], [-5.616, 8.189, -12.754], [-0.589, 7.99, -12.004], [1.399, 3.954, -12.105], [3.772, 3.881, -11.906], [-3.021, 7.802, -11.467], [-0.079, 6.119, -10.433], [-3.854, 9.82, -10.404], [-3.915, 5.818, -10.372], [-0.021, 1.846, -10.388], [1.919, 5.923, -9.06], [-1.962, 5.806, -8.978], [-5.844, 9.77, -9.054], [-5.858, 5.956, -8.965], [1.942, 3.922, -7.686], [-1.957, 7.841, -7.654], [-1.955, 3.887, -7.576], [-5.89, 7.879, -7.578], [3.889, 3.93, -6.246], [0.02, 3.911, -6.235], [-3.936, 3.915, -6.233], [-3.906, 7.849, -6.235], [0.0, 1.96, -4.852], [0.0, 5.881, -4.852], [-3.921, 5.881, -4.852], [-3.921, 9.802, -4.852], [-1.96, 9.802, -3.465], [1.96, 1.96, -3.465], [-1.96, 1.96, -3.465], [-1.96, 5.881, -3.465], [-5.881, 7.841, -2.079], [1.96, 3.921, -2.079], [-1.96, 3.921, -2.079], [-1.96, 7.841, -2.079], [-3.921, 3.921, -0.693], [-3.921, 7.841, -0.693], [3.921, 3.921, -0.693], [0.0, 3.921, -0.693], [-3.921, 5.881, 0.693], [-3.921, 9.802, 0.693], [0.0, 1.96, 0.693], [0.0, 5.881, 0.693], [-1.96, 1.96, 2.079], [-1.96, 5.881, 2.079], [-5.881, 5.881, 2.079], [1.96, 1.96, 2.079], [-1.96, 3.921, 3.465], [-1.96, 7.841, 3.465], [-5.881, 7.841, 3.465], [1.96, 3.921, 3.465], [3.921, 3.921, 4.852], [0.0, 3.921, 4.852], [0.0, 7.841, 4.852], [-3.921, 7.841, 4.852], [0.005, 1.956, 6.246], [0.007, 5.882, 6.228], [-3.91, 5.876, 6.238], [-3.931, 9.8, 6.237], [-1.962, 9.794, 7.602], [1.956, 5.873, 7.621], [-5.88, 9.782, 7.646], [-1.94, 5.875, 7.62], [-1.941, 3.917, 9.003], [1.948, 3.918, 9.014], [-5.877, 7.797, 9.019], [-1.958, 7.845, 8.988], [-3.905, 7.85, 10.4], [0.003, 3.862, 10.425], [-3.911, 3.98, 10.366], [-3.929, 11.678, 10.394], [0.019, 5.907, 11.682], [-4.003, 9.75, 11.832], [0.094, 1.861, 11.783], [-3.862, 5.921, 11.871], [-5.967, 6.614, 13.134], [-1.769, 6.374, 13.269], [1.99, 5.745, 13.19], [-5.858, 9.477, 13.482], [-3.408, 4.133, 13.66], [-1.693, 8.543, 14.199], [2.291, 3.785, 14.446], [-0.097, 2.333, 14.55], [-4.976, 7.6, 15.041], [-2.132, 5.315, 15.316], [-7.341, 8.108, 15.618], [0.199, 4.518, 15.484], [-2.801, 7.511, 16.033], [-2.227, 2.917, 15.921], [-4.55, 5.323, 16.301], [-4.991, 9.759, 16.154], [0.244, 2.456, 17.421], [-0.17, 6.761, 17.886], [2.215, 4.449, 17.405], [-2.948, 9.623, 17.904], [-4.945, 7.634, 17.916], [-2.122, 4.8, 17.934], [-4.519, 5.262, 19.215], [-1.707, 2.453, 19.33], [-7.347, 8.118, 19.026], [-2.568, 7.228, 19.186], [0.23, 4.444, 19.27], [-5.393, 10.097, 19.012], [-0.206, 6.84, 20.724], [2.481, 4.139, 21.072], [-3.018, 9.643, 20.719], [-2.166, 4.877, 20.736], [0.528, 2.195, 21.066], [-4.981, 7.696, 20.726], [0.068, 4.6, 22.347], [-5.053, 9.727, 22.601], [-2.599, 7.269, 22.018], [-1.888, 2.638, 22.328], [-7.015, 7.76, 22.596], [-4.56, 5.311, 22.033], [-0.396, 7.02, 23.606], [2.336, 4.305, 23.9], [-2.636, 9.266, 23.931], [-2.356, 5.058, 23.599], [0.376, 2.333, 23.908], [-4.593, 7.32, 23.929], [-0.084, 4.757, 25.316], [-5.071, 9.757, 25.36], [-2.206, 6.856, 25.747], [-2.061, 2.817, 25.343], [-7.031, 7.789, 25.331], [-4.177, 4.922, 25.747]]}}, {"contact_face": "(010)", "contact_strains_percent": [-1.3, -2.4], "area_angstrom2": 46.1, "formula": "Ge25Nb12Pt29Si26", "electron_barrier_eV": 0.56, "hole_barrier_eV": 0.48, "interface_energy_J_per_m2": 0.54, "rough_electron_barriers_at_the_semiconductors_upper_and_lower_faces_from_the_field_in_its_middle_eV": [0.35, 0.77], "k_mesh": [6, 4, 1], "largest_force_eV_per_angstrom": 0.106, "relaxation_settled": true, "thickest_mixed_layer_angstrom": 3.0, "contact_atoms": 41, "contact_atoms_over_3.6_angstrom_from_the_semiconductors": 18, "structure_from_the_learned_potential": {"lattice_angstrom": [[3.921, 3.921, 0.0], [-7.841, 3.921, 0.0], [-4.892, 0.293, 36.807]], "species": ["Nb", "Nb", "Pt", "Pt", "Pt", "Pt", "Si", "Si", "Nb", "Pt", "Pt", "Pt", "Ge", "Pt", "Ge", "Ge", "Pt", "Si", "Si", "Si", "Ge", "Ge", "Ge", "Si", "Si", "Si", "Ge", "Ge", "Ge", "Si", "Si", "Si", "Ge", "Ge", "Ge", "Si", "Si", "Si", "Ge", "Ge", "Ge", "Si", "Si", "Si", "Ge", "Ge", "Ge", "Si", "Si", "Si", "Ge", "Ge", "Ge", "Si", "Si", "Si", "Ge", "Ge", "Ge", "Si", "Si", "Si", "Pt", "Pt", "Pt", "Pt", "Ge", "Nb", "Pt", "Pt", "Nb", "Pt", "Pt", "Nb", "Nb", "Nb", "Pt", "Pt", "Pt", "Pt", "Nb", "Nb", "Pt", "Pt", "Pt", "Pt", "Nb", "Nb", "Pt", "Pt", "Pt", "Pt"], "cartesian_positions_angstrom": [[-4.924, 5.59, -14.696], [-6.912, 3.648, -14.753], [-0.969, 1.697, -14.73], [0.958, 3.606, -14.7], [-2.999, 3.615, -14.513], [-1.004, 5.582, -14.578], [-2.799, 1.539, -13.157], [-5.102, 3.568, -12.853], [-0.93, 3.6, -12.697], [1.072, 1.592, -12.641], [2.894, 3.721, -12.663], [-2.896, 5.613, -12.562], [0.333, 5.776, -10.793], [-4.484, 4.193, -10.696], [-4.076, 6.765, -10.589], [0.005, 2.168, -10.441], [-1.594, 4.347, -10.152], [-1.97, 6.59, -9.512], [-5.842, 5.821, -9.113], [-1.918, 1.872, -9.068], [1.966, 3.849, -7.648], [-1.963, 3.872, -7.693], [-5.913, 3.976, -7.534], [-3.898, 3.931, -6.267], [-0.044, 0.0, -6.215], [-0.013, 3.914, -6.279], [-3.921, 5.881, -4.852], [0.0, 1.96, -4.852], [-3.921, 1.96, -4.852], [-1.96, 1.96, -3.465], [-1.96, 5.881, -3.465], [1.96, 1.96, -3.465], [-1.96, 3.921, -2.079], [-5.881, 3.921, -2.079], [1.96, 3.921, -2.079], [0.0, 0.0, -0.693], [0.0, 3.921, -0.693], [-3.921, 3.921, -0.693], [0.0, 1.96, 0.693], [-3.921, 1.96, 0.693], [-3.921, 5.881, 0.693], [-1.96, 5.881, 2.079], [1.96, 1.96, 2.079], [-1.96, 1.96, 2.079], [-5.881, 3.921, 3.465], [1.96, 3.921, 3.465], [-1.96, 3.921, 3.465], [0.0, 3.921, 4.852], [-3.921, 3.921, 4.852], [0.0, 0.0, 4.852], [-3.916, 1.963, 6.245], [-3.92, 5.88, 6.242], [-0.004, 1.955, 6.246], [-1.959, 5.885, 7.636], [-5.882, 5.868, 7.637], [-1.961, 1.955, 7.654], [-1.915, 3.936, 9.0], [1.915, 3.892, 9.004], [-5.878, 3.914, 9.015], [-0.035, 0.174, 10.365], [-3.887, 3.741, 10.368], [-0.006, 3.918, 10.527], [0.012, 1.951, 11.912], [-0.02, 5.884, 11.914], [1.946, 3.935, 11.956], [-1.954, 3.902, 11.962], [-3.922, 5.877, 12.038], [-5.883, 3.916, 12.068], [-5.853, 5.877, 13.986], [-1.988, 5.876, 13.996], [-1.962, 1.957, 14.023], [-7.84, 3.941, 14.038], [-3.926, 3.892, 14.044], [-0.001, 3.918, 14.053], [-5.882, 3.916, 16.039], [-3.923, 5.878, 16.056], [-1.951, 3.905, 16.045], [0.002, 5.864, 16.047], [-0.002, 1.967, 16.036], [1.949, 3.927, 16.037], [-1.955, 1.947, 18.064], [0.005, 3.908, 18.07], [-5.877, 5.876, 18.068], [-3.916, 7.832, 18.07], [-3.937, 3.934, 18.069], [-1.975, 5.889, 18.07], [-5.89, 3.93, 20.075], [-3.929, 5.886, 20.089], [-1.949, 3.893, 20.077], [0.014, 5.87, 20.067], [0.006, 1.936, 20.132], [1.963, 3.911, 20.122]]}, "structure_relaxed_in_r2scan": {"lattice_angstrom": [[3.921, 3.921, 0.0], [-7.841, 3.921, 0.0], [-4.872, 0.299, 36.818]], "species": ["Nb", "Nb", "Pt", "Pt", "Pt", "Pt", "Si", "Si", "Nb", "Pt", "Pt", "Pt", "Ge", "Pt", "Ge", "Ge", "Pt", "Si", "Si", "Si", "Ge", "Ge", "Ge", "Si", "Si", "Si", "Ge", "Ge", "Ge", "Si", "Si", "Si", "Ge", "Ge", "Ge", "Si", "Si", "Si", "Ge", "Ge", "Ge", "Si", "Si", "Si", "Ge", "Ge", "Ge", "Si", "Si", "Si", "Ge", "Ge", "Ge", "Si", "Si", "Si", "Ge", "Ge", "Ge", "Si", "Si", "Si", "Pt", "Pt", "Pt", "Pt", "Ge", "Nb", "Pt", "Pt", "Nb", "Pt", "Pt", "Nb", "Nb", "Nb", "Pt", "Pt", "Pt", "Pt", "Nb", "Nb", "Pt", "Pt", "Pt", "Pt", "Nb", "Nb", "Pt", "Pt", "Pt", "Pt"], "cartesian_positions_angstrom": [[-4.937, 5.581, -14.691], [-6.945, 3.652, -14.771], [-0.992, 1.687, -14.748], [0.928, 3.59, -14.701], [-3.02, 3.611, -14.505], [-1.028, 5.594, -14.556], [-2.79, 1.506, -13.142], [-5.21, 3.577, -12.801], [-0.974, 3.594, -12.678], [1.036, 1.628, -12.637], [2.881, 3.712, -12.658], [-2.916, 5.617, -12.552], [0.363, 5.695, -10.786], [-4.403, 4.131, -10.714], [-4.06, 6.756, -10.587], [0.012, 2.175, -10.415], [-1.625, 4.366, -10.132], [-1.946, 6.616, -9.519], [-5.825, 5.862, -9.111], [-1.892, 1.832, -9.047], [1.972, 3.846, -7.607], [-1.953, 3.875, -7.705], [-5.887, 3.992, -7.544], [-3.886, 3.935, -6.266], [-0.016, 0.006, -6.206], [-0.018, 3.909, -6.267], [-3.921, 5.881, -4.852], [0.0, 1.96, -4.852], [-3.921, 1.96, -4.852], [-1.96, 1.96, -3.465], [-1.96, 5.881, -3.465], [1.96, 1.96, -3.465], [-1.96, 3.921, -2.079], [-5.881, 3.921, -2.079], [1.96, 3.921, -2.079], [0.0, 0.0, -0.693], [0.0, 3.921, -0.693], [-3.921, 3.921, -0.693], [0.0, 1.96, 0.693], [-3.921, 1.96, 0.693], [-3.921, 5.881, 0.693], [-1.96, 5.881, 2.079], [1.96, 1.96, 2.079], [-1.96, 1.96, 2.079], [-5.881, 3.921, 3.465], [1.96, 3.921, 3.465], [-1.96, 3.921, 3.465], [0.0, 3.921, 4.852], [-3.921, 3.921, 4.852], [0.0, 0.0, 4.852], [-3.919, 1.964, 6.24], [-3.923, 5.881, 6.237], [-0.004, 1.955, 6.24], [-1.96, 5.891, 7.62], [-5.884, 5.866, 7.623], [-1.962, 1.956, 7.637], [-1.909, 3.944, 8.982], [1.905, 3.89, 8.989], [-5.882, 3.916, 9.016], [-0.054, 0.154, 10.37], [-3.869, 3.759, 10.367], [-0.009, 3.917, 10.508], [0.013, 1.943, 11.886], [-0.028, 5.895, 11.886], [1.95, 3.94, 11.912], [-1.966, 3.901, 11.922], [-3.924, 5.877, 12.165], [-5.884, 3.914, 12.04], [-5.874, 5.877, 13.963], [-1.974, 5.874, 13.974], [-1.964, 1.96, 13.988], [-7.837, 3.95, 14.017], [-3.935, 3.883, 14.026], [-0.003, 3.917, 14.069], [-5.889, 3.921, 16.035], [-3.925, 5.878, 16.067], [-1.959, 3.914, 16.036], [0.001, 5.866, 16.047], [-0.009, 1.97, 16.031], [1.954, 3.916, 16.023], [-1.964, 1.947, 18.061], [0.005, 3.9, 18.076], [-5.887, 5.877, 18.068], [-3.919, 7.844, 18.072], [-3.943, 3.927, 18.071], [-1.973, 5.888, 18.075], [-5.892, 3.93, 20.082], [-3.94, 5.89, 20.095], [-1.955, 3.89, 20.083], [0.012, 5.873, 20.075], [0.003, 1.93, 20.157], [1.963, 3.906, 20.124]]}}], "notes_on_the_results": {"notes": ["at hole barriers under 0.13 eV the Fermi level is inside r²SCAN's own valence band, whose holes may hold the barrier up", "in all of its cells the two crystals have mixed, so the interface isn't abrupt: the barrier there is that of the mixed layer found, and not of the contact's own crystal and face, and the interface energy includes the heat of that reaction, as far as this thin cell and short search let it go", "the search could add or remove atoms at the chemical potentials given, as if from a reservoir, and the interface energy includes what that gained; had the two crystals been their only source, with pure elements left over, the same cells would give 0.95 J/m², or less if those elements reacted in turn"]}, "run_times": ["structure search with the learned potential PET-MAD, 8 runs (92 to 185 atoms): 567 to 938 s each on 16 vCPUs (AMD EPYC).", "r²SCAN relaxation in our DFT code, 4 runs (92 to 185 atoms): 109 to 447 s each on 16 vCPUs (AMD EPYC).", "r²SCAN single point in our DFT code (103 atoms): 486 s on 16 vCPUs (AMD EPYC).", "r²SCAN single point in our DFT code, 3 runs (92 to 185 atoms): 183 to 402 s each on 16 vCPUs (Intel Xeon)."]}